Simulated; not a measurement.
{"formula": "MgO", "space_group": "R-3m", "property": "Bader charges", "method": {"name": "r²SCAN, with Bader's analysis of the density", "program": "our DFT code", "known_error": "In our tests on over 100 crystals, our DFT code's and VASP's mean charges of an element differed by 0.01 e in the median, and by about 0.3 e at most, in perchlorates, where our DFT code's match a calculation with all the electrons."}, "notes": ["A Bader charge is not an oxidation state: in a salt it's usually smaller, and in an alloy it also counts how the atoms share the space.", "Our own script averages the atoms' charges, and gives any maximum of the density on a bond between two like atoms of a non-metal or metalloid to those atoms.", "The remaining notes are on the crystal's structure and ground state.", "The gap in r²SCAN is typically 20 to 30% too narrow, by our tests."], "values": {"mean_charges_e": {"Mg": 1.74, "O": -1.74}, "mean_basin_volumes_Å3": {"Mg": 4.5, "O": 14.2}}, "structure": {"cell": {"a": 2.961, "c": 59.244}, "sites": [["Mg", "3a", 0, 0, 0], ["Mg", "3b", 0, 0, 0.5], ["Mg", "6c", 0, 0, 0.0846], ["Mg", "6c", 0, 0, 0.2077], ["Mg", "6c", 0, 0, 0.3756], ["O", "6c", 0, 0, 0.1461], ["O", "6c", 0, 0, 0.2692], ["O", "6c", 0, 0, 0.3129], ["O", "6c", 0, 0, 0.4385]], "relaxed_in": "r²SCAN", "starting_structure": "a calculated one from the Alexandria database"}, "ground_state": {"method": "r²SCAN", "program": "our DFT code", "energy_above_hull_meV_per_atom": 66, "magnetic_order": "none"}, "notes_on_the_results": {"notes": ["The remaining notes are on the crystal's structure and ground state.", "The crystal lies 66 meV per atom above another structure of this formula, a measured one (COD 9006768) in space group Fm-3m."]}, "run_times": {"this_property": ["Our DFT code, r²SCAN single point with Bader charges (16 atoms, 361 k-points): 14 s on 4 vCPUs (AMD EPYC)."]}}